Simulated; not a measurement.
{"formula": "Ag3AsS4", "space_group": "Pmn2_1", "property": "point defect", "of": {"defect": "interstitial H"}, "method": {"name": "HSE06 supercell at one k-point, with the atoms held where r²SCAN left them after a search in PBEsol, and corrected for its size", "program": "VASP 6.6.1, with our DFT code for the band gap and the permittivities, and pydefect 0.10.1 for the correction", "known_error": "This sort of defect wasn't checked systematically, but donors' levels deeper than 0.1 eV were 0.3 eV from measured ones on average, and anion vacancies' 0.5 eV."}, "notes": ["Charges from +1 to −1 were calculated, in a supercell of 48 atoms whose images lie 9.6 Å apart. There, at one mean-value k-point, away from Γ, VASP relaxed twelve defect structures with PBEsol, and then, with r²SCAN, the best at each charge that the defect held. A relaxation stops, often at its first step in the second functional, once it is predicted to gain under 4 meV more in the first or 8 meV in the second, and that gain is counted. One that runs out of steps may have up to 50 meV left. The size correction (after Kumagai and Oba) uses a static permittivity of 9.7 to 10.3 by axis.", "Only its likeliest places were calculated, so a lower one may have been missed. Only the nearest neighbours are listed, so longer bonds may be left out.", "The remaining notes are on the crystal's structure and ground state.", "r²SCAN puts Cu's and Ag's filled d levels too high, so such a compound's gap is typically 0.6 to 1.1 eV too narrow, and can close."], "values": {"host_band_gap_eV": 1.56, "stable_charges": [1, -1], "transition_levels": [{"charges": "+1/-1", "above_valence_band_eV": 1.11, "below_conduction_band_eV": 0.46}]}, "structure": {"cell": {"a": 7.817, "b": 6.987, "c": 6.615}, "sites": [["Ag", "2a", 0, 0.1495, 0], ["Ag", "4b", 0.2327, 0.3096, 0.46], ["As", "2a", 0, 0.8143, 0.4792], ["S", "2a", 0, 0.1029, 0.6101], ["S", "2a", 0, 0.8132, 0.1485], ["S", "4b", 0.2294, 0.6592, 0.5839]], "relaxed_in": "r²SCAN", "starting_structure": "a measured one from the Crystallography Open Database"}, "ground_state": {"method": "r²SCAN", "program": "our DFT code", "energy_above_hull_meV_per_atom": 0, "magnetic_order": "none"}, "notes_on_the_results": {"notes": ["VASP then ran HSE06 on three of the defect's structures and on the perfect cell, with the atoms held. Those are the states that were stable in r²SCAN or might become so, and the hybrid hasn't tested any other charge. The valence-band top is the perfect cell's highest level, moved by r²SCAN's step from its k-point to the true top, and the gap of 1.6 eV is HSE06's by our DFT code.", "As the Fermi level rises through the gap, the defect's charge goes from +1 to −1. (+1/−1) lies 1.11 eV above the valence-band top and 0.46 eV below the conduction-band bottom. It takes more than one electron at once (negative U), and there the charge 0 lies 0.34 eV higher.", "Counting from the valence-band top, the study from r²SCAN's energies, in the same gap, has (+1/−1) at 0.97 eV.", "At a charge of +1, it has 1 S at 1.36 Å, and one Ag atom has moved 0.9 Å away from it. At a charge of −1, it has 1 S at 1.36 Å, and one S atom has moved 0.9 Å towards it."]}, "run_times": {"this_property": ["Our DFT code, r²SCAN single point (16 atoms, 36 k-points): 10 s on 4 vCPUs (AMD EPYC).", "Our DFT code, HSE06 single point with band energies (16 atoms, 54 k-points, bands at 2 k-points): 3.8 min on 16 vCPUs (AMD EPYC).", "Our DFT code, r²SCAN single point with band energies (16 atoms, 54 k-points, bands at 4 k-points): 17 s on 4 vCPUs (AMD EPYC).", "Our DFT code, r²SCAN DFPT Γ-point phonons, permittivity and Born charges with their ground state (16 atoms, 72 k-points, 294-point k-mesh for the density and further k-points of its own for the field's response): 5.4 min on 16 vCPUs (AMD EPYC).", "pydefect, finite-size charge corrections, 17 runs: 2 to 3 s each on 4 vCPUs (AMD EPYC), summing to 45 s.", "Its runs, timed or not, include those on the perfect crystal, and the semilocal search for the defect's structures."]}}